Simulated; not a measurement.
{"formula": "Sr3La3Zn2RuO12", "space_group": "Cm", "property": "altermagnetism and spin splitting", "method": {"name": "r²SCAN", "program": "dft", "known_error": "Its classing of a given order agreed with a second analysis for all 137 antiferromagnets in our tests, so it is as sure as the calculated order and structure."}, "notes": ["These values belong to the calculated collinear order, which may well not be the real one, and another order would have others.", "The remaining notes are on the crystal's structure and ground state.", "r²SCAN can choose the wrong magnetic order, or give one to a crystal that really has none."], "caution": "The crystal's structure or ground state is in some doubt; see the notes after the results.", "values": {"is_altermagnet": false, "largest_spin_moment_within_a_sphere_μB": 1.53}, "structure": {"cell": {"a": 12.683, "b": 5.532, "c": 10.441, "beta": 127.2}, "sites": [["Sr", "2a", 0, 0, 0], ["Sr", "2a", 0.0498, 0, 0.6666], ["Sr", "2a", 0.3349, 0, 0.6617], ["La", "2a", 0.3743, 0, 0.3084], ["La", "2a", 0.6559, 0, 0.3139], ["La", "2a", 0.7253, 0, 0.0074], ["Zn", "2a", 0.0347, 0, 0.3291], ["Zn", "2a", 0.3624, 0, 0.9933], ["Ru", "2a", 0.6886, 0, 0.6606], ["O", "2a", 0.1939, 0, 0.0086], ["O", "2a", 0.2089, 0, 0.3421], ["O", "2a", 0.5385, 0, 0.6763], ["O", "2a", 0.541, 0, 0.0023], ["O", "2a", 0.8298, 0, 0.3047], ["O", "2a", 0.8376, 0, 0.6429], ["O", "4b", 0.0975, 0.257, 0.4953], ["O", "4b", 0.2731, 0.2547, 0.8226], ["O", "4b", 0.4434, 0.2484, 0.1646]], "relaxed_in": "r²SCAN", "starting_structure": "a calculated one from the Materials Project"}, "ground_state": {"method": "r²SCAN", "program": "dft", "energy_above_hull_meV_per_atom": 18, "magnetic_order": "antiferromagnetic"}, "notes_on_the_results": {"notes": ["In the calculated order, spins are opposed in all of the Ru–Ru pairs at 5.53 Å and in half at 6.92 Å. The real crystal's pattern can be another.", "It isn't an altermagnet, since a translation takes one spin's atoms to the other's, which makes the two spins' bands the same at every k-point. None of the orders that were searched is one.", "The remaining notes are on the crystal's structure and ground state.", "Without a U, the gap in r²SCAN of a compound with moments on an open d shell can be several times too narrow.", "The ground state leaves out spin–orbit coupling, which is strong on Ru, and can change or remove the moments, and with them the order and any gap."]}}